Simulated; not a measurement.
{"formula": "CaNiAsN", "space_group": "P4/nmm", "property": "magnetic moments under pressure", "method": {"name": "r²SCAN, from cells of slightly less and more volume with the shape and atoms relaxed, at 0 K", "program": "dft", "known_error": "In our tests of r²SCAN on three strongly magnetic metals, the net moment's fall with pressure was within 12% of the measured one in two of them, but three times too small in YFe₂, and in 29 crystals whose d ln m/d ln V was 1 or more, another meta-GGA found no magnetic order in half, and typically differed by a factor of two in the rest."}, "caution": "The crystal's structure or ground state is in some doubt; see the notes after the results.", "values": {"log_moment_slope_with_log_volume": 3.58, "hydrostatic_bulk_modulus_GPa": 110}, "structure": {"origin_choice": 2, "cell": {"a": 3.684, "c": 8.697}, "sites": [["Ca", "2c", 0.25, 0.25, 0.363], ["Ni", "2a", 0.75, 0.25, 0], ["As", "2c", 0.25, 0.25, 0.8392], ["N", "2c", 0.25, 0.25, 0.6317]], "relaxed_in": "r²SCAN", "starting_structure": "a guess, made by putting other elements into another crystal's structure, and relaxing or resizing it with learned potentials"}, "ground_state": {"method": "r²SCAN", "program": "dft", "energy_above_hull_meV_per_atom": 0, "magnetic_order": "antiferromagnetic", "kind_of_order_is_decided_in_this_method": false}, "notes_on_the_results": {"notes": ["With 2% less and more volume (steps of 0.02 in ln V), and the shape and atoms relaxed, in the same magnetic order, the pressure changes by +2.32 and −2.09 GPa, which is a bulk modulus of 110 GPa. Each 1% of volume changes a by 0.40% and c by 0.20%.", "The integral of the spin density's size, which is 0.10 μB per atom, changes by −5.72% when squeezed and by +8.61% when stretched, so d ln m/d ln V is 3.58.", "The remaining notes are on the crystal's structure and ground state.", "The magnetic order is undecided, since the lowest states are too close to rank with confidence. DFT often gives a metal weak moments that the real one lacks, so this one's may not be real.", "Without a U, r²SCAN may turn an insulating nitride with moments into a metal: in our tests HSE06 opened a gap of over 0.3 eV in 12 of 40 such metals."]}, "run_times": {"this_property": ["r²SCAN relaxation in a fixed cell, 7 runs (16 atoms, 392 k-points, spin-polarised): from 19 s (2 steps) to 35 s (3 steps) on 16 vCPUs (AMD EPYC), summing to 3.0 min."]}}